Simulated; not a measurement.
{"what": "Modifying a surface, as before an etch: added Cl, on bare W(110)", "coverage": "9 Cl atoms in the cell, which is 10.6 per nm², or 3/4 for each (1×1) cell of the unreconstructed face", "series": "The coverage changes, through 1, 3, 4, 6, 9 and 12 in the cell.", "method": "Plane-wave PAW DFT in our DFT code, with a smooth cutoff centred on 570 eV, a shifted 4×4 mesh, a dipole correction, and Gaussian smearing of 0.2 eV, extrapolated to zero. Slabs and gases were relaxed in r²SCAN+rVV10. RPBE and rev-vdW-DF2 are single points on the r²SCAN+rVV10 structures and lattice, and of those only rev-vdW-DF2 has dispersion. The cell keeps the untreated lattice, so a modified layer can be strained. Energies have no zero-point, thermal or spin–orbit terms, and none is a barrier. Each slab's energy had a search for lower electronic states, spin-polarised ones included. Each gas is the lowest of a few shapes, in each functional's own lowest spin, which needn't be the measured ground state.", "starting_surface": "W₆₀, over 84.8 Å². The slab was cut from the bulk crystal, with 5 atomic layers. The lowest 2 are held at the bulk's places.", "search": "Basin hopping with short anneals, on the learned potentials PET-MAD-XS and PET-MAD-S (1.6), which have no spin, tried 11,817 structures, with the added atoms on the surface, in its bonds and beneath it. The lowest structures at a lower coverage (repeated at other sites) and with other added elements were also tried here, first on a learned potential. The surface's own atoms could move, but none was added or lost. A structure didn't count if a molecule had come off, if two like added atoms had bonded, if one lay among the held atoms, or if it stood over 6 Å above the starting top. DFT calculated 16 of them and relaxed 2, with PET-MAD-S choosing the optimiser's steps. DFT ranked them without spin, apart from the few that had a search for lower states. The lowest in this cell needn't be the real surface's form, nor one that it can reach.", "known_errors": "This kind's check against measurements passed for structures, and missed for energies and levels. In r²SCAN+rVV10, 25 bond lengths of adatoms on metals, Si and Ge were off by a mean 1.3% (0.03 Å), and the commonest site was right in all 30 layers, though for I on Ni(100) the lowest structure was a rebuilt one, and not the measured overlayer. It overbound H, O, Cl and I on metals by a mean 12% of the bond to the free atom (0.41 eV in 14 cases, against a mark of 8%), and by 28% in the four with a halogen. On those 14, rev-vdW-DF2 erred by 12% and RPBE by 5%. They take the lowest calculated coverage, which can be below the measured one. In r²SCAN+rVV10, eight changes of a work function, ionisation energy or electron affinity were off by a mean 38% (0.51 eV, against a mark of 25%), and 11 of 12 measured signs were right. The largest error was 87% (2.6 eV), for O on diamond, where the search found a rebuilt layer that the real surface needn't have. Against nine measured enthalpies of reactions among main-group gases, the bare electronic energies were off by a mean 2% (0.16 eV) in r²SCAN+rVV10, 8% in RPBE, 5% in rev-vdW-DF2 and 2% in HSE06. Against four of tungsten's fluorides, which also lack spin–orbit coupling, r²SCAN+rVV10 overbound by a mean 7% (0.9 eV). Removal energies haven't been checked against measurements, and aren't etch rates. They can jump by several eV between coverages, with how well the hole heals. Of about 1,600 whose remaining atoms another calculation also reached, a fifth were over 10% lower with the rest in its lowest known form. RPBE's removal energies can be far below the others'. In one test each on Si, TiN and HfO₂, relaxing the slabs in RPBE at its own volume raised them by 1, 5 and 19% (up to 0.65 eV), which closed under a fifth of that difference. A second search, twice as hard and from another seed, ended over 0.05 eV a cell above or below the first in 3 of 78 plain overlayers, and in 33 of 76 rebuilt layers. Those 33 differed by a median 3% of the mean reaction energy (0.04 eV), and four by over 10%. On the same structures and one k-point, VASP differed from our DFT code by a mean 0.7% in both 173 reaction energies (0.01 eV) and 100 removal energies (0.03 eV).", "lowest_structure_in_r²SCAN+rVV10": "The added atoms lie on the surface, and break none of its back bonds.", "reaction_energies_eV (negative is downhill)": [{"reaction": "1/2 Cl₂(g) → Cl(surface)", "mean_from_the_starting_surface": {"r²SCAN+rVV10": -2.65, "RPBE": -1.85, "rev-vdW-DF2": -2.42}, "methods_on_its_sign": "they agree", "mean_from_6_to_9_in_the_cell": {"r²SCAN+rVV10": -2.09, "RPBE": -1.21, "rev-vdW-DF2": -1.89}}, {"reaction": "Cl(g) → Cl(surface)", "mean_from_the_starting_surface": {"r²SCAN+rVV10": -3.96, "RPBE": -3.15, "rev-vdW-DF2": -3.84}, "methods_on_its_sign": "they agree"}, {"reaction": "HCl(g) → Cl(surface) + 1/2 H₂(g)", "mean_from_the_starting_surface": {"r²SCAN+rVV10": -1.69, "RPBE": -0.95, "rev-vdW-DF2": -1.56}, "methods_on_its_sign": "they agree"}], "taking_off_an_atom": {"about": "The energy to take one atom of the surface into the gas, alone or with ligands from within 5 Å. PET-MAD-S ranked up to 12 unlike atoms that have enough within that reach, mostly with only their own and the nearest others, and DFT relaxed what the easiest of those left behind. That had no further search, so each value is an upper bound on its reaction's energy in this cell. A lone atom was taken from a modified site. Bonds and moves are net changes, since a like atom can drop into the hole. Only these products were tried.", "from_this_surface": [{"leaves_as": "WCl(g)", "its_unpaired_electrons_in_r²SCAN+rVV10": 5, "energy_eV": {"r²SCAN+rVV10": 7.55, "RPBE": 5.87, "rev-vdW-DF2": 7.8}, "methods_on_the_sign": "they agree", "bonds_cut": {"W–W": 6, "W–Cl": 3}, "net_bonds_gained_by_the_rest": {"W–Cl": 1}, "its_ligands": "It had 1 of its 1 ligand, but by the net change it left 1 of those behind, and took 1 from other atoms.", "atoms_tried": 3, "largest_move_of_the_rest_Å": 1.6}, {"leaves_as": "WCl₄(g)", "its_unpaired_electrons_in_r²SCAN+rVV10": 2, "energy_eV": {"r²SCAN+rVV10": 6.69, "RPBE": 3.28, "rev-vdW-DF2": 6.4}, "methods_on_the_sign": "they agree", "bonds_cut": {"W–W": 6, "W–Cl": 9}, "net_bonds_gained_by_the_rest": {"W–Cl": 1}, "its_ligands": "It had 1 of its 4 ligands, and took 3 from other atoms.", "atoms_tried": 3, "largest_move_of_the_rest_Å": 1.94}, {"leaves_as": "WCl₅(g)", "its_unpaired_electrons_in_r²SCAN+rVV10": 1, "energy_eV": {"r²SCAN+rVV10": 8.24, "RPBE": 4.19, "rev-vdW-DF2": 7.57}, "methods_on_the_sign": "they agree", "bonds_cut": {"W–W": 6, "W–Cl": 10}, "net_bonds_gained_by_the_rest": {"W–Cl": -1}, "its_ligands": "It had 1 of its 5 ligands, and took 4 from other atoms.", "atoms_tried": 3, "largest_move_of_the_rest_Å": 1.94, "with_the_rest_in_its_lowest_known_form": {"about": "Another calculation reached a lower structure of the remaining atoms, by taking W off the surface with added Cl (4 in the cell). Getting there from this one may take several hops, which weren't calculated.", "energy_eV": {"r²SCAN+rVV10": 7.02, "RPBE": 3.19, "rev-vdW-DF2": 6.49}}}], "from_the_starting_surface": [{"leaves_as": "W(g)", "its_unpaired_electrons_in_r²SCAN+rVV10": 6, "energy_eV": {"r²SCAN+rVV10": 10.45, "RPBE": 9.5, "rev-vdW-DF2": 10.59}, "methods_on_the_sign": "they agree", "bonds_cut": {"W–W": 6}, "atoms_tried": 1, "largest_move_of_the_rest_Å": 0.06}]}, "the_modified_layer": {"about": "All in r²SCAN+rVV10, as means over each group. For the surface's own atoms, two numbers are the values before and after the modification. Bonds are judged by distance. A back bond joins two of the starting surface's atoms, other than H and terminal groups, and counts as broken once it's 25% longer or another atom has gone into it. ICOHP (more negative for a stronger covalent bond, and not a bond energy) and the bond order ICOBI come from our DFT code's own, still provisional projection, and compare only between bonds of the same elements. Bader's charges are left out where their basins are in doubt. Löwdin's depend on the projection, and show only trends.", "added_atoms": [{"atoms": "6 Cl, bonded to 3 W", "height_over_those_Å": 1.86, "Bader_charge_e": -0.55, "Löwdin_charge_e": -0.08, "Cl–W": {"length_Å": 2.501, "range_Å": [2.43, 2.54], "ICOHP_eV": -2.42, "ICOBI": 0.33}}, {"atoms": "3 Cl, bonded to 1 W", "height_over_those_Å": 2.38, "Bader_charge_e": -0.59, "Löwdin_charge_e": -0.38, "Cl–W": {"length_Å": 2.378, "ICOHP_eV": -3.96, "ICOBI": 0.6}}], "lowest_and_highest_added_atom_over_the_starting_top_Å": [1.89, 2.44], "mean_distance_to_the_nearest_like_added_atom_Å": {"Cl": 3.0}, "the_surface's_atoms": [{"atoms": "3 W, bonded to 1 Cl of the added atoms", "rise_Å": 0.07, "Bader_charge_e": [-0.07, 0.39], "change_of_Löwdin_charge_e": 0.14, "back_bonds_an_atom": {"before": 6.0, "kept": 6.0}, "kept_back_bonds": {"to": "W", "length_Å": [2.717, 2.734], "ICOHP_eV": [-2.6, -2.42], "ICOBI": [0.622, 0.556]}}, {"atoms": "9 W, bonded to 2 Cl of the added atoms", "rise_Å": 0.02, "Bader_charge_e": [-0.07, 0.37], "change_of_Löwdin_charge_e": 0.15, "back_bonds_an_atom": {"before": 6.0, "kept": 6.0}, "kept_back_bonds": {"to": "W", "length_Å": [2.717, 2.726], "ICOHP_eV": [-2.6, -2.38], "ICOBI": [0.621, 0.546]}}], "broken_back_bonds_in_the_cell": 0}, "levels_eV": {"work_function_before_and_after": {"r²SCAN+rVV10": [4.93, 5.08], "RPBE": [4.64, 4.8], "rev-vdW-DF2": [5.0, 5.13]}, "its_change": {"r²SCAN+rVV10": 0.14, "RPBE": 0.16, "rev-vdW-DF2": 0.13}}, "other_structures": {"others_that_r²SCAN+rVV10_relaxed_to_within_0.01_to_0.2_eV_a_cell": 0, "some_with_other_sites_or_bonds (which needn't be the next lowest)": [{"r²SCAN+rVV10_energy_above_this_one_eV_a_cell": 2.34, "added_atoms": "6 Cl bonded to 3 W; 1 Cl bonded to 1 W; 1 Cl bonded to 2 W; 1 Cl bonded to 4 W. Broken bonds of the surface's own: 4. New ones: 1."}]}, "structure": {"about": "Relaxed in r²SCAN+rVV10, in Cartesian Å, and without its 36 deepest atoms.", "cell": [[10.485, 0.0, 0.0], [-3.813, 8.088, 0.0], [0.0, 0.0, 28.0]], "added": ["Cl 1.43 0.68 13.32", "Cl 7.15 3.37 13.32", "Cl 2.38 6.07 13.32", "Cl 3.64 3.40 12.76", "Cl -1.13 6.10 12.76", "Cl 8.41 0.71 12.76", "Cl 5.89 6.04 12.76", "Cl 0.17 3.34 12.76", "Cl 4.94 0.64 12.76"], "others": ["W 7.15 3.37 10.94", "W 1.43 0.67 10.94", "W 2.38 6.07 10.94", "W -2.86 6.07 10.91", "W 1.91 3.37 10.91", "W 6.67 0.68 10.91", "W -0.95 2.02 10.91", "W 0.00 7.41 10.91", "W 4.77 4.72 10.91", "W 5.24 7.41 10.87", "W -0.48 4.72 10.87", "W 4.29 2.02 10.87", "W -1.90 4.05 8.72", "W 2.86 1.35 8.72", "W 3.82 6.74 8.72", "W 5.71 2.69 8.72", "W 6.67 8.09 8.72", "W 0.95 5.39 8.72", "W 6.20 5.39 8.70", "W 0.48 2.69 8.70", "W 1.43 8.08 8.70", "W 8.10 1.35 8.70", "W -1.43 6.74 8.70", "W 3.33 4.05 8.70"]}, "run_times": ["r²SCAN+rVV10 relaxation of the starting surface in our DFT code, with other functionals' single points (60 atoms): 1,754 s on 16 vCPUs (AMD EPYC).", "r²SCAN+rVV10 relaxations of a gas in our DFT code, with other functionals' single points, 8 runs (1 to 6 atoms): 29 to 1,765 s each on 8 vCPUs (AMD EPYC).", "relaxations with the treatment undone, on the learned potential PET-MAD-S (1.6): 19 s on 32 vCPUs (AMD EPYC).", "r²SCAN+rVV10 relaxations of the surfaces that products leave behind, in our DFT code, with other functionals' single points, 3 runs (59 to 67 atoms): 633 to 2,524 s each on 32 vCPUs (AMD EPYC, AMD EPYC 9755).", "basin hopping on the learned potentials PET-MAD-XS and PET-MAD-S (1.6), 2 runs (69 atoms): 714 to 1,351 s each on 16 vCPUs (AMD EPYC).", "r²SCAN+rVV10 relaxations of a coverage's candidates in our DFT code, with other functionals' single points (69 atoms): 2,140 s on 32 vCPUs (AMD EPYC).", "relaxations with a learned potential, and not DFT, 2 runs (69 atoms): 1 to 2 s each on one shared H100."]}